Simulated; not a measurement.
{"formula": "AmCmZr2O7", "space_group": "Imma", "property": "relaxed structure and formation energy", "method": {"name": "r²SCAN", "program": "dft", "known_error": "On compounds of Pa to Cm in our tests, with or without rVV10, it missed over 50 measured formation enthalpies by 0.07 to 0.08 eV per atom and 147 volumes by 2.2% on average."}, "notes": ["DFT took every step of the relaxation. No distortion of lower symmetry was looked for, except any that an order of spins or orbitals brings, so the crystal may be unstable against one.", "The values with spin–orbit coupling rest on a further run, with no atom moved and the spins started along c. All the others leave it out. With Pa to Cm we haven't tested the coupling's effect on the formation energy against measurement, and it can differ much between functionals and between programs.", "The hull is built from a list of measured and predicted phases of these elements, in the same method. Most of those were relaxed by a learned potential and then loosely by DFT, which in a few left the potential's cell as it was.", "In our tests the cohesive energies of 22 transition metals missed by 0.4 eV per atom on average, and a compound carries its elements' errors in proportion.", "In our tests the cohesive energies of Th to Cm missed by up to 1 eV per atom.", "The density takes Am's mass number as 243.", "The density takes Cm's mass number as 247.", "A label such as Zr1 counts that element's sites, in the structure's order.", "Our list of phases has no other structure of this formula, so none was compared.", "Nearly all the compounds of Am and Cm from which the hull is built are copies of like elements' compounds, so a missing competing phase is likelier than usual.", "A partly filled 5f shell has several states in r²SCAN, and a calculation can end in one that is up to 0.1 eV per atom above the lowest, with another gap and another ranking of the magnetic orders. In our tests against measurement, r²SCAN bound trivalent americium too weakly, by about 0.8 eV for each Am atom, and tetravalent by 0.4. So it can make americium divalent where it really isn't.", "The moments on americium are the spins alone, without the orbital moment. In trivalent americium, the usual kind, the orbital moment cancels the spin, so americium may really have no moment.", "With spin–orbit coupling a gap in r²SCAN is usually too narrow, so it needn't be nearer the real one than the gap without.", "r²SCAN can choose the wrong magnetic order, or give one to a crystal that really has none."], "structure": {"cell": {"a": 7.549, "b": 7.538, "c": 10.669}, "sites": [["Am", "4a", 0, 0, 0], ["Cm", "4c", 0.25, 0.25, 0.25], ["Zr", "4b", 0, 0, 0.5], ["Zr", "4d", 0.25, 0.25, 0.75], ["O", "4e", 0, 0.25, 0.124], ["O", "4e", 0, 0.25, 0.4149], ["O", "4e", 0, 0.25, 0.8358], ["O", "16j", 0.2097, 0.0392, 0.6254]], "relaxed_in": "r²SCAN", "before_relaxation": {"source": "a guess, made by putting other elements into another crystal's structure, with its cell estimated from like compounds, by learned potentials and a fit to DFT's volumes", "space_group": "Imma", "cell": {"a": 7.537, "b": 7.54, "c": 10.663}, "sites": [["Am", "4a", 0, 0, 0], ["Cm", "4c", 0.25, 0.25, 0.25], ["Zr", "4b", 0, 0, 0.5], ["Zr", "4d", 0.25, 0.25, 0.75], ["O", "4e", 0, 0.25, 0.122], ["O", "4e", 0, 0.25, 0.4145], ["O", "4e", 0, 0.25, 0.8355], ["O", "16j", 0.211, 0.0399, 0.6245]]}}, "values": {"formation_energy_eV_per_atom": -3.603, "energy_above_hull_meV_per_atom": 1, "cohesive_energy_eV_per_atom": 7.0, "band_gap_eV": 0.75, "gap_is_direct": true, "least_direct_gap_eV": 0.75, "density_g_per_cm3": 8.58, "volume_Å3_per_atom": 13.8, "magnetic_order": "ferrimagnetic", "kind_of_order_is_decided_in_this_method": true, "net_moment_μB_per_formula_unit": 1.0, "formation_energy_with_spin_orbit_eV_per_atom": -3.604, "band_gap_with_spin_orbit_eV": 0.6, "dimensions_of_bonding": 3, "is_polar": false, "nearest_neighbours_Å": {"Zr–O": 2.09, "Am–O": 2.3, "Cm–O": 2.32}, "neighbours": {"Am": "8 O (2 at 2.30, 2 at 2.57 and 4 at 2.59 Å)", "Cm": "8 O (2 at 2.32, 4 at 2.57 and 2 at 2.58 Å)", "Zr1 and Zr2": "6 O at 2.09 to 2.10 Å [ZrO₆ octahedron, angles 81 to 99°]", "O1": "2 Am at 2.30 Å and 2 Cm at 2.32 Å", "O2": "2 Zr at 2.09 Å (129° apart) and 2 Cm at 2.58 Å", "O3": "2 Zr at 2.10 Å (128° apart) and 2 Am at 2.57 Å", "O4": "2 Zr at 2.09 Å (129° apart), 1 Cm at 2.57 Å and 1 Am at 2.59 Å"}, "shortest_distances_of_other_pairs_Å": {"Am–Am": 3.77, "Cm–Zr": 3.77, "Zr–Zr": 3.77, "Am–Cm": 3.77, "Am–Zr": 3.77, "Cm–Cm": 3.77}, "lowest_mixture_of_other_formulas": [{"formula": "Am2Zr2O7", "space_group": "Fd-3m", "share_of_atoms": 0.5, "formation_energy_eV_per_atom": -3.545, "structure_is_by_analogy": true}, {"formula": "Cm2Zr2O7", "space_group": "Fd-3m", "share_of_atoms": 0.5, "formation_energy_eV_per_atom": -3.662, "structure_is_by_analogy": true}], "energy_above_that_mixture_meV_per_atom": 1}, "notes_on_the_results": {"notes": ["Through its 8 O, Am shares edges with 2 Am, 4 Cm and 6 Zr. Through its 8 O, Cm shares edges with 4 Am, 2 Cm and 6 Zr. Through its 6 O, Zr1 shares edges with 2 Am and 4 Cm, and corners with 6 Zr (Zr–O–Zr 129°). Through its 6 O, Zr2 shares edges with 4 Am and 2 Cm, and corners with 6 Zr (Zr–O–Zr 128 to 129°).", "The formation energy is relative to distorted double hcp Am (antiferromagnetic in r²SCAN, unlike the real metal), antiferromagnetic distorted double hcp Cm, ω-Zr (lower in r²SCAN than its usual form) and O₂ molecules.", "The relaxed crystal is itself among the listed phases, one built by analogy with a form of LaNdZr₂O₇.", "Americium and curium have no stable isotopes, so this crystal is radioactive.", "The band gap is direct, at Γ. Both edges of the gap belong to the minority spin. The conduction bands are as low at the zone-boundary point k = (0, 0.5, 0.5), to within 0.01 eV. r²SCAN puts the filled 5f levels of americium too high and the empty ones too low, so the real gap may be much wider than r²SCAN's, as it was by 1.5 to 2 eV in our tests of three dioxides. Here k is in the reciprocal axes of the conventional cell.", "Spin–orbit coupling changes the gap by at most a third, and on average narrows the direct gaps by under a third of the least one, so the bands are taken not to be inverted by it."]}, "run_times": {"relaxation_and_ground_state": ["r²SCAN single point, 2 runs (22 atoms, spin-polarised): 47 s (3×3×3 k-mesh) and 67 s (4×4×4 k-mesh, light settings) on 4 vCPUs (Intel Xeon).", "r²SCAN single point, 15 runs (spin-polarised): from 11 s (22 atoms, 72 k-points, light settings) to 2.5 min (44 atoms, 64 k-points) on 16 vCPUs, summing to 13 min.", "r²SCAN relaxation (22 atoms, 72 k-points, spin-polarised, 7 steps): 93 s on 16 vCPUs (Intel Xeon).", "r²SCAN single point with band energies, 3 runs (22 atoms, spin-polarised): from 38 s (48 k-points, bands at 16 k-points) to 65 s (128 k-points, bands at 23 k-points) on 16 vCPUs (Intel Xeon), summing to 2.7 min.", "r²SCAN+SOC single point with band energies, 2 runs (22 atoms, 48 k-points): 3.2 min (bands at 16 k-points) and 23 min (with a search for the band edges over many further k-points) on 16 vCPUs (Intel Xeon).", "Together these used 11 vCPU-hours."]}}